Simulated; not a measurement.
{"formula": "Sr2CuF6", "space_group": "Cmce", "property": "relaxed structure and formation energy", "method": {"name": "r²SCAN", "program": "dft", "known_error": "On oxides and halides in our tests, it missed measured formation enthalpies by 0.07 eV per atom and volumes by 1% on average. Its competing phases and elements may have used any of our builds. Put on one zero, their energies agreed within 0.13 meV per atom in nine of ten, but about one magnetic run in fifty ended in another state."}, "notes": ["A learned potential took the relaxation's first steps, and DFT finished it. No distortion of lower symmetry was looked for, except any that an order of spins or orbitals brings, so the crystal may be unstable against one.", "The hull is built from a list of measured and predicted phases of these elements, in the same method. Most of those were relaxed by a learned potential and then loosely by DFT, which in a few left the potential's cell as it was.", "In our tests the cohesive energies of 22 transition metals missed by 0.4 eV per atom on average, and a compound carries its elements' errors in proportion.", "A label such as F1 counts that element's sites, in the structure's order.", "The formation energy is relative to fcc Sr (ferromagnetic in r²SCAN, unlike the real metal; the moments lower that metal by about 8 meV per Sr atom), fcc Cu and F₂ molecules.", "r²SCAN can choose the wrong magnetic order, or give one to a crystal that really has none."], "caution": "Some of these results are doubtful; see the notes after them.", "values": {"formation_energy_eV_per_atom": -3.448, "energy_above_hull_meV_per_atom": 2, "cohesive_energy_eV_per_atom": 4.87, "band_gap_eV": 2.58, "gap_is_direct": false, "least_direct_gap_eV": 2.62, "density_g_per_cm3": 4.37, "volume_Å3_per_atom": 14.9, "magnetic_order": "ferromagnetic", "kind_of_order_is_decided_in_this_method": false, "net_moment_μB_per_formula_unit": 1.0, "dimensions_of_bonding": 3, "is_polar": false, "nearest_neighbours_Å": {"Cu–F": 1.89, "Sr–F": 2.47}, "neighbours": {"Sr": "8 F (2 at 2.47 and 6 at 2.51 Å)", "Cu": "4 F at 1.89 Å [CuF₄ square]", "F1": "4 Sr (2 at 2.47 and 2 at 2.51 Å)", "F2": "1 Cu at 1.89 Å and 2 Sr at 2.51 Å"}, "shortest_distances_of_other_pairs_Å": {"Sr–Cu": 3.9}, "lowest_mixture_of_other_formulas": [{"formula": "SrCuF4", "space_group": "I4/mcm", "share_of_atoms": 0.667, "formation_energy_eV_per_atom": -3.055, "structure_is_from": "the Materials Project"}, {"formula": "SrF2", "space_group": "Fm-3m", "share_of_atoms": 0.333, "formation_energy_eV_per_atom": -4.24, "structure_is_from": "the Materials Project"}], "energy_above_that_mixture_meV_per_atom": 2}, "measured": ["Measured at an unlisted temperature: a = 16.446 Å, b = 5.708 Å and c = 5.708 Å (Angewandte Chemie (German Edition) 83, 440, 1971; COD 1534087). The relaxed volume is 0.1% larger. In the measured cell, the relaxed fractional coordinates put every atom within 0.07 Å of its measured place. One Cu atom's 4 nearest F in the measured crystal lie at a mean of 1.95 Å, and in the relaxed one the same atoms lie at a mean of 1.89 Å. Either the calculation or the measurement may be at fault, since published coordinates are often much less sure than the cell.", "Measured on Sr2CuF6 (P-4b2): density 4.29 g/cm³ (powder, direct density measurement).", "Measured on Sr2CuF6 (P-4b2): density 4.36 g/cm³ (X-ray density, X-ray powder diffraction).", "Measured: volume 14.88 Å³/atom (diffraction)."], "structure": {"cell": {"a": 16.4, "b": 5.72, "c": 5.717}, "sites": [["Sr", "8d", 0.3384, 0, 0], ["Cu", "4a", 0, 0, 0], ["F", "8e", 0.25, 0.2567, 0.25], ["F", "16g", 0.0805, 0.1666, 0.167]], "relaxed_in": "r²SCAN", "before_relaxation": {"source": "a measured one from the Crystallography Open Database", "space_group": "Cmce", "cell": {"a": 16.446, "b": 5.708, "c": 5.708}, "sites": [["Sr", "8d", 0.3379, 0, 0], ["Cu", "4a", 0, 0, 0], ["F", "8e", 0.25, 0.2495, 0.25], ["F", "16g", 0.083, 0.1716, 0.1749]]}}, "notes_on_the_results": {"notes": ["The lowest orders that were compared lie within 1 meV per magnetic atom of each other, so in this method the crystal would order only below about 10 K, if at all, unless other pairs of spins couple more strongly.", "Through its 8 F, Sr shares edges with 8 Sr, and corners with 4 Cu. Through its 4 F, Cu shares corners with 8 Sr.", "Learned potentials relaxed some other structures of this formula and put them higher, and DFT didn't calculate them, so one may still be lower. The nearest is in space group P-4b2, and is estimated to lie about 40 meV per atom higher.", "The relaxed crystal is itself among the listed phases, one from the Materials Project, and the Materials Project or the COD lists a sample in its space group.", "The magnetic order is undecided, since the lowest states are too close to rank with confidence.", "The band gap is indirect, from the zone-boundary point k = (1, 0, 0) to the zone-boundary point k = (0.5, 0.5, 0.5). Both edges of the gap belong to the minority spin. The least direct gap within one spin lies at a point near k = (1, 0.27, 0). Here k is in the reciprocal axes of the conventional cell.", "Without a U, the gap in r²SCAN of a compound with moments on an open d shell can be several times too narrow."]}, "run_times": {"relaxation_and_ground_state": ["r²SCAN single point, 9 runs: from 7 s (18 atoms, 36 k-points, light settings) to 29 s (36 atoms, 16 k-points, spin-polarised, light settings) on 4 vCPUs (AMD EPYC), summing to 2.3 min.", "r²SCAN single point, 4 runs (spin-polarised): from 10 s (36 atoms, 18 k-points, light settings) to 18 s (36 atoms, 24 k-points, light settings) on 16 vCPUs, summing to 58 s.", "r²SCAN relaxation (18 atoms, 36 k-points, spin-polarised, 5 steps): 10 s on 16 vCPUs (AMD EPYC).", "r²SCAN single point with band energies, 2 runs (18 atoms, 160 k-points, spin-polarised): 18 s (bands at 64 k-points) and 22 s (bands at 34 k-points) on 16 vCPUs (AMD EPYC).", "Together these used 38 vCPU-minutes."]}}